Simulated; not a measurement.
{"formula": "ScSbS3", "space_group": "P2_1/m", "property": "dielectric response", "method": {"name": "r²SCAN perturbation theory for the field, and r²SCAN+rVV10 finite displacements for the vibrations, at 0 K", "program": "dft"}, "notes": ["In our tests on crystals that have gaps under 1.5 eV and no Pb or Bi, the electronic permittivity was up to 40% off.", "The indices and the reflectance, at normal incidence, hold well below the gap and above the vibrations, and the polarisability is by Clausius and Mossotti's relation. A single permittivity is a mean over directions, and the single index and the reflectance follow from the mean electronic permittivity. The principal indices are listed lowest first, and the birefringence is their spread.", "Tensors have x along a and y in the plane of a and b, and a Born tensor is that of the atom at its site's listed position, with a row for each direction of the field. An element's sites are numbered in the structure's order.", "The listed frequencies are harmonic, at Γ and transverse, with each degenerate set given once. Stability away from Γ wasn't calculated.", "The values leave out spin–orbit coupling.", "The remaining notes are on the crystal's structure and ground state.", "Without spin–orbit coupling, a narrow gap in r²SCAN+rVV10 of a compound of Sb, Te, Hg or Tl can be too wide as well as too narrow."], "caution": "Some of these results are doubtful; see the notes after them.", "values": {"static_permittivity": 18.5, "electronic_permittivity": 8.15, "ionic_permittivity": 10.4, "refractive_index": 2.85, "principal_refractive_indices": [2.367, 3.041, 3.097], "birefringence": 0.729, "reflectance_below_the_gap": 0.231, "electronic_polarisability_Å3_per_formula_unit": 19.5, "static_permittivity_tensor": [[22.9, 0, -0.73], [0, 25.7, 0], [-0.73, 0, 6.97]], "electronic_permittivity_tensor": [[9.57, 0, -0.29], [0, 9.25, 0], [-0.29, 0, 5.63]], "born_charges_e": [{"site": "Sc", "mean": 3.46, "tensor": [[4.15, 0, -0.11], [0, 4.24, 0], [-0.08, 0, 1.99]]}, {"site": "Sb", "mean": 3.88, "tensor": [[4.9, 0, 0.09], [0, 4.9, 0], [-0.05, 0, 1.84]]}, {"site": "S1", "mean": -2.28, "tensor": [[-3.39, 0, 0.16], [0, -2.33, 0], [-0.04, 0, -1.11]]}, {"site": "S2", "mean": -2.27, "tensor": [[-2.5, 0, -0.06], [0, -3.53, 0], [0.13, 0, -0.78]]}, {"site": "S3", "mean": -2.79, "tensor": [[-3.16, 0, -0.08], [0, -3.27, 0], [0.04, 0, -1.93]]}], "infrared_active_frequencies_cm-1": [96, 99, 155, 187, 209, 226, 236, 246, 263, 292, 314, 324], "permittivity_that_each_adds": [1.18, 0.12, 1.89, 1.41, 0.04, 2.35, 0.52, 2.04, 0.31, 0.02, 0.14, 0.34], "other_optical_frequencies_cm-1": [61, 73, 74, 113, 141, 163, 201, 209, 224, 237, 243, 249, 288, 298, 331], "highest_polar_longitudinal_frequency_cm-1": 357}, "structure": {"cell": {"a": 6.814, "b": 3.745, "c": 9.112, "beta": 90.61}, "sites": [["Sc", "2e", 0.068, 0.25, 0.1784], ["Sb", "2e", 0.4193, 0.25, 0.8013], ["S", "2e", 0.0942, 0.25, 0.6704], ["S", "2e", 0.4033, 0.25, 0.3361], ["S", "2e", 0.7871, 0.25, 0.9872]], "relaxed_in": "r²SCAN+rVV10", "starting_structure": "a calculated one from the Alexandria database"}, "ground_state": {"method": "r²SCAN+rVV10", "program": "dft", "energy_above_hull_meV_per_atom": 48, "magnetic_order": "none"}, "notes_on_the_results": {"notes": ["Light that passes straight through the layers has indices of 3.041 and 3.091, which differ by 0.050. The least direct gap is only 1.20 eV in r²SCAN, whose gaps are usually too narrow, so the electronic permittivity and the figures that follow from it may be too large. In our tests r²SCAN's ε∞ was 7% above measurement in GaAs, but 29% in Cu₂O, whose band edge has d states.", "For a field straight across the layers the static permittivity is 6.97. Of the 10.4 that the ions add to the mean permittivity, 2.35 comes from the vibration at 226 cm⁻¹ (kinetic energy 70% S and 26% Sc), 2.04 from that at 246 cm⁻¹ (63% S and 34% Sc) and 1.89 from that at 155 cm⁻¹ (60% S and 34% Sb). The lowest vibration that adds 0.1 or more is at 96 cm⁻¹ (44% Sb, 28% S and 28% Sc), and adds 1.18. The polar vibrations' mean frequency, weighted by what each adds and taken over inverse squares, is 170 cm⁻¹.", "The lowest optical vibration's kinetic energy is 84% Sb and 14% S, and the highest one's 61% S, 27% Sc and 12% Sb.", "The structure's symmetry forbids piezoelectricity."], "on_the_method": {"known_error": "In our tests against measurements, in r²SCAN, electronic permittivities over 5, in transition metals' compounds, were typically 16% too high (12 crystals), and static ones under 20 in those compounds were 13% off (10, mostly measured at room temperature)."}}, "run_times": {"this_property": ["r²SCAN+rVV10 finite-difference Γ-point phonons with their ground state (10 atoms, 108 k-points): 82 s on 16 vCPUs (AMD EPYC).", "r²SCAN DFPT permittivity and Born charges with their ground state (10 atoms, 108 k-points, further k-points of its own for the field's response): 28 s on 16 vCPUs (AMD EPYC).", "Together these used 29 vCPU-minutes."]}}